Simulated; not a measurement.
{"formula": "La6CoIrAu2", "space_group": "P2_1/c", "property": "Mössbauer parameters", "of": {"nucleus": "197Au"}, "method": {"name": "r²SCAN", "program": "dft", "known_error": "Those of linear gold(I) were 11 to 38% too small, and those of square-planar gold(III) up to 1.9 mm/s off, most of all where the measured one is near zero."}, "notes": ["Spin–orbit coupling is left out, which can move the gradients at and beside Ir and Au. In our tests it moved some heavy elements' by next to nothing, and Bi's in Bi₂Se₃ by over half.", "The line was fitted to shifts from −1.47 to +2.45 mm/s, so one outside that range may be further off.", "The remaining notes are on the crystal's structure and ground state.", "r²SCAN puts the magnetic metals Cr, Fe and Co too low in energy beside many of their compounds, so one that has been made can seem unstable, most of all where that element is among its competing phases."], "values": {"sites": {"Au": {"isomer_shift_mm_per_s": null, "quadrupole_splitting_mm_per_s": -1.28, "Vzz_1e21_V_per_m2": -11.1, "asymmetry": 0.74, "Vzz_axis": "at 88° to its shortest bond (to La)"}}}, "structure": {"cell": {"a": 7.136, "b": 7.762, "c": 12.814, "beta": 122.41}, "sites": [["La", "4e", 0.1147, 0.1915, 0.4342], ["La", "4e", 0.2422, 0.6783, 0.4347], ["La", "4e", 0.3851, 0.0327, 0.2496], ["Co", "2a", 0, 0, 0], ["Ir", "2d", 0.5, 0, 0.5], ["Au", "4e", 0.1966, 0.1023, 0.7433]], "relaxed_in": "r²SCAN", "starting_structure": "a calculated one from the Alexandria database"}, "ground_state": {"method": "r²SCAN", "program": "dft", "energy_above_hull_meV_per_atom": 65, "magnetic_order": "none"}, "notes_on_the_results": {"notes": ["The parameters are for atoms at rest. Velocities are for the γ ray of 77.3 keV. The splitting has the sign of eQVzz, for the ground level's tabulated quadrupole moment Q of +547 mb (Stone, IAEA, INDC(NDS)-0833, 2021).", "At Au the isomer shift comes out as +7.60 mm/s.", "By Löwdin's projections in the DFT code, Au's d orbitals hold 9.58 electrons, and dxy + dx²−y² − (dxz + dyz)/2 − dz² is −0.01, with z along the axis of Vzz. These counts move charge from anions to cations, so they compare only between sites with like neighbours, and to about 0.03 electron. A positive imbalance makes Vzz more positive, but uneven p orbitals, which aren't counted, often outweigh it.", "The isomer shift is against a source in Pt, from the density at the nucleus by a straight line that is fitted to the measured shifts of 12 sites. It misses those by nearly a fifth of their range, so the shift isn't given as a value."]}, "run_times": {"this_property": ["r²SCAN single point with electric field gradients (20 atoms, 336 k-points): 2.4 min on 16 vCPUs (Intel Xeon).", "r²SCAN single point with electric field gradients on a coarser k-mesh as a check (20 atoms, 168 k-points): 3.0 min on 4 vCPUs (Intel Xeon).", "r²SCAN single point (20 atoms, 168 k-points): 49 s on 16 vCPUs (AMD EPYC).", "Together these used 63 vCPU-minutes."]}}